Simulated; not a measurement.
{"film": "amorphous In–Ga oxide (In:Ga = 1:2)", "defect": "one added H", "method": "Plane-wave PAW DFT in VASP 6.6.1, with the potentials In_d, Ga_d_GW, Zn, O and H, at 450 eV, in a periodic amorphous cell of about 72 metal atoms, made self-consistent at the one k-point (¼, ¼, ¼). Each run begins with a rough one in PBEsol, which in a charged cell gives a BRMIX warning, as it starts from neutral atoms. Every run is a single point at a structure that r²SCAN relaxed in our DFT code, in a cell that a learned potential had quenched. A defect's structure is a minimum from a search about one site. It needn't be the lowest there, nor its charge the stable one. The cell has one defect for about 100 O, and a uniform background cancels any charge. Its O are matched to the perfect film's by the least movement, which also names any vacant site, and a distance from the defect is from the nearest of that site and its H. r²SCAN and LAK are meta-GGAs, and HSE06 is a screened hybrid. A quadrupole coupling, as NMR sees it, is C_Q = eQV_zz/h, where V_zz is the largest principal value in size of the electric field gradient at the nucleus, with the atoms at rest and no spin. η is that tensor's asymmetry, from 0 to 1, and near 1 the sign of C_Q means little. Q is 2.85783 for ²H, −25.58 for ¹⁷O, 772 for ¹¹⁵In, 107 for ⁷¹Ga and 122 for ⁶⁷Zn, in mb (Pyykkö, Mol. Phys. 116, 1328, 2018), the last good to 8%. The cores are frozen, so their polarisation is left out. The atoms described are any H, any hydroxyl's O, the nearest metal to any H on metal and, where electrons are trapped, the nearby metal or pair of metals whose spheres gain most s electrons in r²SCAN. Beside an H, those must also match the metals that hold the electrons in our DFT code. If that leaves no O or no metal, the most changed one is added, which is that within 4 Å whose 1s level the defect moves most, up or down. In, Ga and Zn count as bonded to O within 2.65, 2.35 and 2.5 Å, and to H within 2.45, 2.2 and 2.25, and H to O within 1.3.", "film's_making": "The film is modelled by 8 cubic, periodic and stoichiometric cells of 180 atoms, with no surface and no hydrogen of their own. A learned potential cooled each from a melt, at 10 K/ps from 1,900 to 700 K, at no pressure. r²SCAN relaxed the cells to zero pressure, though a cube keeps a shear stress of about 1 GPa, and aged them: it put a vacancy (neutral, and +2) or a proton at each O, or a hydride beside each metal atom, relaxed, undid that and relaxed again, and kept any form that was over 0.04 eV lower with no O–O or metal–metal bond. A wider search can still find lower ones. A sputtered or ALD film isn't made so, and its structure may differ.", "known_errors": "Against PySCF's r²SCAN with all electrons in 11 small molecules, the gradients at In, Ga and Zn were on average 10 to 12% too small with the usual potentials, and 2 to 4% with semicore ones, which free the next s and p shells. With either they were about 4% too small at O, and 3% too large at H. In four cells of amorphous InGaZnO₄, semicore potentials raised In's by 10%, Ga's by 9% and Zn's by 4%. No value here is corrected for that. In five defects' cells with the usual potentials, a cutoff of 600 eV or four k-points moved an element's in r²SCAN by under 1% on average. No larger cell was tried, and no second code has repeated a film.", "lab_check": "Against seven measured couplings of Zn, Ga and O in crystalline oxides and hydroxides, r²SCAN's median miss was 20%, which misses our bar of 15%, LAK's 20% and HSE06's 18%. r²SCAN's were 20 to 26% too small at three Ga, 43% at the one Zn, and up to 17% too large at three O. With semicore potentials, which we tried afterwards, its median miss was 18%. We found none at In or H, or in a film.", "series": "Quadrupole couplings: added H atoms in amorphous In–Ga oxide (In:Ga = 1:2)", "cell": {"name": "cell 6, site 169", "atoms_with_no_defect": "In24 Ga48 O108", "side_Å": 13.07, "film's_density_g/cm³": 5.82}, "charge": "+1", "hydrogen_is": "a hydroxyl", "atoms_within_4_Å_of_the_defect_or_described_below,_by_their_numbers_in_this_cell,_xyz_in_Å": "H 180: 0.00 0.00 0.00; O 83: 0.22 0.74 0.59; O 159: 0.74 -2.02 -0.53; Ga 37: 2.20 0.18 0.80; Ga 58: -1.37 1.86 0.44; O 82: -2.33 0.34 -0.37; O 169: 2.22 0.30 -1.06; O 138: -1.19 -1.70 1.66; In 2: -0.34 -0.11 2.75; O 132: 1.60 -0.77 2.36; Ga 67: -0.08 -2.01 -2.21; Ga 39: 0.07 -2.85 1.00; O 149: -1.88 1.25 2.21; In 1: -3.12 -0.92 1.06; Ga 53: 2.02 1.42 -2.53; Ga 51: -2.87 -0.19 -2.10; O 75: -1.92 -1.76 -2.44; O 168: -1.74 1.03 -2.99; O 115: 1.62 2.90 -1.45; O 101: 0.82 -1.04 -3.44; O 150: -2.01 3.01 -0.83; O 148: -0.57 3.49 1.27; O 112: 3.08 1.51 1.80; O 131: 3.72 -1.02 0.46; In 0: 2.75 -2.77 -0.59", "nuclei": [{"nucleus": "²H of atom 180", "is": "a hydroxyl's H", "neighbours_(and_how_many_O_each_metal_has)": "nearest O at 0.973 and 2.21 Å; its O has Ga at 1.95 Å (5 O), Ga at 2.06 Å (5 O), In at 2.39 Å (6 O)", "C_Q_MHz": {"r²SCAN": 0.277, "LAK": 0.276, "HSE06": 0.279}, "η": {"r²SCAN": 0.08, "LAK": 0.08, "HSE06": 0.08}}, {"nucleus": "¹⁷O of atom 83", "is": "a hydroxyl's O", "neighbours_(and_how_many_O_each_metal_has)": "Ga at 1.95 Å (5 O), Ga at 2.06 Å (5 O), In at 2.39 Å (6 O); H at 0.973 Å", "from_the_defect_Å": 0.97, "in_the_perfect_film": "Ga at 1.83 Å (5 O), Ga at 1.86 Å (5 O), In at 2.17 Å (6 O)", "moved_from_there_Å": 0.28, "in_the_perfect_film_in_r²SCAN": {"C_Q_MHz": -5.72, "η": 0.67}, "C_Q_MHz": {"r²SCAN": 6.55, "LAK": 6.49, "HSE06": 6.57}, "η": {"r²SCAN": 0.78, "LAK": 0.89, "HSE06": 0.76}}, {"nucleus": "⁷¹Ga of atom 37", "is": "the most changed metal within 4 Å", "neighbours": "O at 1.87, 1.88, 1.92, 1.97 and 2.06 Å; nearest metal Ga at 2.87 Å", "from_the_defect_Å": 2.35, "in_the_perfect_film": "O at 1.86, 1.87, 1.92, 2.00 and 2.05 Å; nearest metal Ga at 2.89 Å", "moved_from_there_Å": 0.17, "in_the_perfect_film_in_r²SCAN": {"C_Q_MHz": 22.1, "η": 0.06}, "C_Q_MHz": {"r²SCAN": -17.6, "LAK": -17.9, "HSE06": -18.3}, "η": {"r²SCAN": 0.18, "LAK": 0.17, "HSE06": 0.17}}], "other_atoms_within_4_Å": {"columns": "the atom (and its neighbours), its distance from the defect in Å, C_Q in MHz in the perfect film in r²SCAN, the same here in r²SCAN, LAK and HSE06, and η here in r²SCAN", "rows": ["O 159 (InGa2) 2.21 5.40 4.76 4.55 4.89 0.80", "Ga 58 (5 O) 2.35 -26.0 24.4 24.5 25.3 0.69", "O 82 (InGa2) 2.38 5.34 4.99 4.52 5.28 0.41", "O 169 (Ga3) 2.48 4.99 5.20 5.00 5.34 0.96", "O 138 (In2Ga) 2.65 4.91 4.96 4.63 5.15 0.90", "In 2 (6 O) 2.78 127 226 224 236 0.23", "O 132 (In2Ga) 2.95 -3.71 -4.48 -4.36 -4.57 0.89", "Ga 67 (4 O) 2.99 19.9 17.8 17.8 18.5 0.72", "Ga 39 (4 O) 3.02 -9.6 -10.7 -10.7 -11.2 0.48", "O 149 (InGa2, was In2Ga2) 3.15 3.94 4.53 4.37 4.65 0.65", "In 1 (5 O, was 6 O) 3.42 -248 -238 -236 -251 0.57", "Ga 53 (4 O) 3.53 -27.9 28.3 28.3 29.1 0.90", "Ga 51 (5 O) 3.56 -11.5 -9.3 9.5 -9.6 0.99", "O 75 (Ga3) 3.57 5.34 5.34 5.02 5.55 0.46", "O 168 (InGa2) 3.61 5.82 5.75 5.30 6.01 0.28", "O 115 (InGa2) 3.63 4.08 3.99 3.71 4.10 0.39", "O 101 (InGa2) 3.69 5.47 5.33 4.99 5.54 0.23", "O 150 (InGa2) 3.72 4.70 4.76 4.36 5.01 0.71", "O 148 (In2Ga2) 3.76 2.99 3.09 2.79 3.29 0.23", "O 112 (Ga3) 3.87 6.30 6.27 5.91 6.45 0.19", "O 131 (InGa3) 3.89 -2.40 -2.37 -2.26 -2.45 0.31", "In 0 (5 O) 3.94 -282 -263 -260 -279 0.97"]}, "run_times": ["r²SCAN ground state, with core levels and field gradients, in VASP, 2 runs (180 to 181 atoms): 742 to 799 s each on 16 vCPUs (AMD EPYC, Intel Xeon).", "LAK ground state, with core levels and field gradients, in VASP (181 atoms): 899 s on 16 vCPUs (AMD EPYC).", "HSE06 ground state, with core levels and field gradients, in VASP (181 atoms): 3,441 s on 16 vCPUs (AMD EPYC)."]}